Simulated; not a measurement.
{"material": "amorphous SiO₂/largely crystalline HfO₂ with an oxide layer of 50% Ac and 50% Sn", "family": "dipole layers between amorphous silica and largely crystalline hafnia", "design": {"dopant": "Ac", "codopant": "Sn", "share": 50}, "added_cations_1e14_per_cm2": {"Ac": 3.63, "Sn": 3.63}, "method": "Learned potentials made this structure. NEP89 quenched the two films, and PET-MAD relaxed them, and then, with every mass set to 25 u, melted the middle of the stack at 5000 K, held it at 3200 K for 4.5 ps, cooled it to 1400 K in 9 ps and then to 100 K, and relaxed it. r²SCAN at 500 eV (PAW, Γ point, dipole correction) then relaxed it for up to 12 steps, towards 0.12 eV/Å. Atoms tagged 0 stayed where the potentials put them, and those tagged 2 moved as one body. The undoped stacks' and crystalline oxides' values were calculated beforehand in the DFT code, with the same PAW files. A threshold shift is the vacuum step of a blank, which is the same stack with a layer of HfO₂, less this stack's.", "check_against_measurements": "This method missed its check: for six elements, differences between mean shifts were 0.32 V off, where 0.25 was allowed and predicting no change gives 0.44. That supports a large change's direction, and not its size. The other quantities are unchecked. No measured shift was compared for Ac. No measured shift was compared for Sn.", "limits": "There is no silicon channel, gate metal or fixed charge, and the layer was put at the interface by hand. The potentials have no explicit long-range electrostatics. PET-MAD's energies favour large dipoles more than r²SCAN's do, so it probably exaggerates differences between layers. The slab's free faces can set its gap. The melt's height is fixed by an assumed volume for each oxide, which the added thickness mostly repeats.", "note": "This is one small glass. Its step scatters from glass to glass by 0.6 to 1.2 V, depending on the layer, so only the mean of many is a prediction. A state's shares are as the DFT code divides it among the atoms, and another division would give other shares.", "zero_of_the_shifts": "The blank only adds HfO₂ to HfO₂, which should shift nothing, yet its vacuum step lies 0.26 ± 0.05 V from that of the stack with no layer, for an unknown cause. So the zero of these shifts is unsure by about that much, and those from the blank were mostly more negative than the measured ones.", "threshold_shift_of_all_cells_V": {"mean": -0.503, "standard_error": 0.077, "cells": 111, "mean_from_the_stack_with_no_layer": -0.244}, "r2SCAN": {"vacuum_step_hafnia_less_silica_eV": -2.096, "slab_gap_eV": 3.09, "highest_filled_state_shares": {"O": 0.94, "Si": 0.03, "Hf": 0.0, "Ac": 0.02, "Sn": 0.01}, "lowest_empty_state_shares": {"O": 0.58, "Si": 0.01, "Hf": 0.1, "Ac": 0.04, "Sn": 0.27}, "threshold_shift_V": 0.571, "largest_force_left_eV_per_angstrom": 0.099, "dopants": {"Ac": {"effective_coordination_number": 5.05, "oxygen_bond_angstrom": 2.488, "share_of_its_oxygens_on_Si": 0.21, "share_of_its_oxygens_on_Hf": 0.63}, "Sn": {"effective_coordination_number": 4.88, "oxygen_bond_angstrom": 2.038, "share_of_its_oxygens_on_Si": 0.24, "share_of_its_oxygens_on_Hf": 0.65}}, "Si_O_Si_bridges": 44, "oxygens_on_one_Si": 8, "O_O_bonds": 0}, "structure_from_the_learned_potentials": {"cell_angstrom": [10.5, 10.5, 30.0], "elements": "O Si Si O O O Si O O O O Si O Si Si O Si Si O O O Si Si O O O O O O O O O Si O O O Si Si O O O Si O O O O Si O Si O Si O O O O Si O O Si Si O O Si Si O O Si O Si O O O Hf O O Hf O O Hf O O O Hf Hf Hf O O Hf O O Hf O O Hf O O O Hf O O O O O O Hf Hf O O O O O O O O O O O Hf Hf O O O O O O Hf Hf O O Hf O O Hf Hf Hf O O O O Hf O Hf Hf Hf O O Ac O O O O Ac Ac O O Sn Ac Sn O O O O O O Sn Sn", "tags": "1101111001111010111110111011011110010100000000110000011001111100100100001221221122211221221112221111111221112112122212211121221222112222211112211111111111111111111111", "positions_angstrom": [[1.805, 2.534, 9.43], [1.96, 8.173, 9.575], [0.545, 3.571, 9.05], [3.261, 3.366, 11.547], [10.39, 3.811, 10.536], [9.107, 2.692, 12.766], [6.571, 4.307, 11.932], [4.433, 6.752, 5.463], [5.133, 9.379, 5.959], [9.31, 8.789, 18.698], [4.861, 5.544, 9.668], [4.506, 5.608, 13.716], [9.657, 9.212, 12.577], [8.955, 9.348, 7.099], [8.111, 9.13, 12.015], [5.259, 4.156, 5.519], [3.052, 8.414, 13.756], [0.315, 8.148, 12.215], [5.346, 10.488, 10.797], [2.916, 0.806, 11.132], [10.143, 6.657, 12.214], [8.358, 6.497, 8.353], [3.832, 9.988, 11.185], [7.992, 5.077, 12.215], [5.292, 5.244, 12.36], [4.256, 7.725, 7.9], [8.864, 6.382, 9.896], [3.581, 6.917, 13.519], [6.817, 6.023, 8.277], [6.338, 2.937, 12.714], [1.493, 8.409, 13.29], [7.154, 9.434, 17.036], [5.695, 0.979, 9.509], [9.848, 2.943, 8.076], [9.446, 10.3, 8.313], [7.138, 9.892, 12.975], [4.066, 5.213, 5.897], [3.09, 2.257, 10.375], [5.896, 3.523, 7.929], [5.955, 1.586, 6.004], [10.474, 4.151, 5.786], [6.244, 3.152, 6.383], [1.408, 8.662, 8.136], [2.59, 8.597, 5.896], [10.284, 9.016, 6.174], [8.441, 7.936, 7.673], [8.68, 6.358, 11.53], [9.684, 1.311, 10.509], [6.064, 0.06, 6.617], [7.864, 3.404, 6.197], [1.165, 8.214, 6.603], [2.559, 4.74, 5.449], [1.379, 4.453, 7.952], [7.29, 1.305, 9.452], [0.957, 2.008, 12.316], [1.242, 4.994, 6.401], [0.971, 6.608, 6.432], [2.464, 6.63, 9.446], [10.144, 2.479, 11.53], [8.671, 0.416, 9.64], [8.181, 9.63, 10.474], [6.757, 4.072, 10.314], [9.262, 3.897, 6.861], [3.867, 6.323, 8.69], [3.282, 8.951, 10.109], [5.434, 0.229, 8.117], [4.122, 8.143, 6.302], [0.836, 8.385, 10.698], [6.134, 4.733, 8.99], [9.126, 5.378, 7.503], [7.634, 10.082, 6.46], [3.843, 5.244, 7.496], [3.896, 2.317, 18.903], [5.636, 7.747, 22.734], [5.634, 10.47, 22.541], [0.37, 2.546, 19.248], [9.135, 7.746, 22.733], [7.387, 5.26, 24.495], [0.482, 7.744, 19.246], [2.551, 3.536, 19.653], [9.138, 10.47, 22.541], [0.385, 2.82, 24.545], [9.135, 3.968, 24.122], [9.099, 5.074, 20.451], [8.202, 0.622, 16.827], [3.884, 5.261, 24.496], [9.133, 2.496, 22.733], [5.82, 5.408, 20.362], [3.884, 8.069, 24.548], [7.385, 2.819, 24.551], [9.104, 10.2, 20.359], [0.331, 1.14, 20.807], [9.758, 6.13, 18.798], [9.137, 9.217, 24.124], [0.386, 8.069, 24.547], [0.386, 0.011, 24.498], [0.31, 3.95, 20.649], [2.062, 5.238, 20.479], [0.768, 3.558, 17.516], [1.141, 2.992, 14.859], [0.426, 9.157, 20.679], [7.185, 9.164, 19.96], [7.999, 6.277, 17.023], [0.384, 5.261, 24.496], [2.136, 3.967, 24.122], [2.289, 4.328, 16.242], [3.942, 6.045, 20.863], [7.456, 1.076, 20.897], [7.385, 0.01, 24.498], [3.773, 1.14, 20.84], [4.545, 2.131, 9.634], [9.137, 5.22, 22.538], [7.143, 2.224, 17.347], [2.136, 10.47, 22.541], [5.636, 5.221, 22.539], [5.636, 2.496, 22.735], [3.93, 9.169, 19.964], [5.636, 3.967, 24.122], [7.385, 6.632, 23.022], [2.045, 6.467, 18.915], [7.504, 6.469, 20.837], [0.375, 6.479, 20.951], [2.136, 2.495, 22.733], [7.83, 1.371, 15.005], [3.885, 2.82, 24.548], [3.885, 1.38, 23.024], [7.279, 2.443, 19.357], [7.386, 8.069, 24.549], [2.134, 5.221, 22.539], [2.136, 9.217, 24.123], [8.989, 3.66, 18.842], [9.083, 1.074, 18.813], [0.384, 6.631, 23.021], [5.636, 9.217, 24.124], [0.384, 1.381, 23.022], [2.135, 7.747, 22.731], [3.885, 0.011, 24.499], [0.941, 5.812, 16.23], [2.026, 1.161, 18.754], [2.157, 10.279, 20.264], [5.589, 1.097, 19.03], [7.384, 1.381, 23.024], [3.885, 6.632, 23.021], [5.528, 10.229, 20.463], [3.392, 4.42, 14.271], [8.8, 4.003, 15.701], [6.264, 4.571, 16.575], [5.875, 6.715, 18.669], [3.444, 2.55, 16.966], [10.116, 0.967, 16.033], [7.688, 7.575, 11.91], [3.677, 7.605, 17.623], [2.021, 0.592, 16.136], [5.575, 5.842, 14.872], [7.336, 3.971, 20.703], [9.575, 2.47, 14.672], [5.815, 1.004, 13.729], [2.474, 2.822, 13.267], [3.346, 1.362, 14.259], [1.774, 9.077, 18.389], [3.889, 9.406, 12.713], [3.791, 5.35, 16.975], [5.452, 3.766, 19.072], [3.168, 8.927, 15.295], [7.546, 7.87, 18.267], [9.774, 5.076, 17.069]]}, "structure_after_r2SCAN": {"cell_angstrom": [10.5, 10.5, 30.0], "elements": "O Si Si O O O Si O O O O Si O Si Si O Si Si O O O Si Si O O O O O O O O O Si O O O Si Si O O O Si O O O O Si O Si O Si O O O O Si O O Si Si O O Si Si O O Si O Si O O O Hf O O Hf O O Hf O O O Hf Hf Hf O O Hf O O Hf O O Hf O O O Hf O O O O O O Hf Hf O O O O O O O O O O O Hf Hf O O O O O O Hf Hf O O Hf O O Hf Hf Hf O O O O Hf O Hf Hf Hf O O Ac O O O O Ac Ac O O Sn Ac Sn O O O O O O Sn Sn", "tags": "1101111001111010111110111011011110010100000000110000011001111100100100001221221122211221221112221111111221112112122212211121221222112222211112211111111111111111111111", "positions_angstrom": [[1.792, 2.518, 9.392], [2.001, 8.215, 9.57], [0.545, 3.571, 9.05], [3.274, 3.473, 11.427], [10.434, 3.878, 10.524], [9.162, 2.821, 12.707], [6.628, 4.427, 11.902], [4.433, 6.752, 5.463], [5.133, 9.379, 5.959], [9.562, 9.157, 18.525], [4.856, 5.529, 9.657], [4.632, 5.816, 13.592], [9.719, 9.285, 12.581], [8.955, 9.348, 7.099], [8.171, 9.189, 12.04], [5.259, 4.156, 5.519], [3.111, 8.555, 13.702], [0.376, 8.229, 12.216], [5.389, 10.578, 10.786], [2.937, 0.873, 11.08], [10.219, 6.73, 12.205], [8.358, 6.497, 8.353], [3.867, 10.069, 11.131], [8.063, 5.156, 12.195], [5.379, 5.438, 12.222], [4.256, 7.725, 7.9], [8.913, 6.424, 9.879], [3.632, 7.071, 13.414], [6.817, 6.023, 8.277], [6.342, 3.131, 12.773], [1.54, 8.526, 13.299], [7.298, 9.765, 16.931], [5.724, 1.032, 9.473], [9.848, 2.943, 8.076], [9.446, 10.3, 8.313], [7.211, 9.908, 13.039], [4.066, 5.213, 5.897], [3.104, 2.308, 10.31], [5.896, 3.523, 7.929], [5.955, 1.586, 6.004], [10.474, 4.151, 5.786], [6.244, 3.152, 6.383], [1.408, 8.662, 8.136], [2.59, 8.597, 5.896], [10.284, 9.016, 6.174], [8.441, 7.936, 7.673], [8.757, 6.431, 11.511], [9.726, 1.376, 10.483], [6.064, 0.06, 6.617], [7.864, 3.404, 6.197], [1.165, 8.214, 6.603], [2.559, 4.74, 5.449], [1.379, 4.453, 7.952], [7.32, 1.356, 9.404], [1.017, 2.101, 12.318], [1.242, 4.994, 6.401], [0.971, 6.608, 6.432], [2.487, 6.662, 9.471], [10.206, 2.54, 11.504], [8.702, 0.47, 9.629], [8.199, 9.731, 10.512], [6.808, 4.101, 10.301], [9.262, 3.897, 6.861], [3.867, 6.323, 8.69], [3.328, 9.015, 10.066], [5.434, 0.229, 8.117], [4.122, 8.143, 6.302], [0.896, 8.466, 10.702], [6.134, 4.733, 8.99], [9.126, 5.378, 7.503], [7.634, 10.082, 6.46], [3.843, 5.244, 7.496], [4.136, 2.676, 18.743], [5.896, 8.102, 22.582], [5.894, 10.825, 22.388], [0.606, 2.917, 19.115], [9.395, 8.101, 22.58], [7.647, 5.616, 24.343], [0.732, 8.105, 19.087], [2.813, 3.895, 19.525], [9.398, 10.825, 22.389], [0.645, 3.175, 24.393], [9.395, 4.323, 23.97], [9.354, 5.434, 20.296], [8.364, 0.953, 16.718], [4.144, 5.616, 24.343], [9.393, 2.851, 22.58], [6.076, 5.76, 20.206], [4.144, 8.424, 24.395], [7.645, 3.174, 24.398], [9.352, 10.559, 20.206], [0.578, 1.509, 20.679], [9.989, 6.488, 18.633], [9.397, 9.572, 23.972], [0.646, 8.424, 24.395], [0.646, 0.366, 24.346], [0.568, 4.325, 20.511], [2.322, 5.599, 20.32], [0.994, 3.954, 17.404], [1.261, 3.305, 14.751], [0.675, 9.519, 20.524], [7.445, 9.512, 19.816], [8.316, 6.706, 16.773], [0.644, 5.616, 24.343], [2.396, 4.322, 23.97], [2.537, 4.632, 16.092], [4.202, 6.407, 20.709], [7.692, 1.428, 20.761], [7.645, 0.365, 24.345], [4.035, 1.498, 20.701], [4.562, 2.173, 9.578], [9.397, 5.576, 22.386], [7.38, 2.608, 17.239], [2.396, 10.824, 22.388], [5.896, 5.576, 22.387], [5.896, 2.851, 22.583], [4.185, 9.527, 19.83], [5.896, 4.322, 23.97], [7.645, 6.987, 22.87], [2.267, 6.807, 18.757], [7.76, 6.829, 20.704], [0.627, 6.85, 20.798], [2.396, 2.85, 22.58], [7.964, 1.644, 14.917], [4.146, 3.175, 24.396], [4.145, 1.736, 22.871], [7.515, 2.814, 19.234], [7.646, 8.424, 24.397], [2.394, 5.576, 22.387], [2.396, 9.572, 23.971], [9.229, 3.999, 18.748], [9.312, 1.421, 18.687], [0.644, 6.986, 22.869], [5.896, 9.572, 23.972], [0.644, 1.736, 22.87], [2.395, 8.102, 22.579], [4.145, 0.366, 24.346], [1.217, 6.167, 16.045], [2.253, 1.52, 18.632], [2.411, 10.631, 20.111], [5.823, 1.428, 18.862], [7.644, 1.736, 22.872], [4.145, 6.987, 22.869], [5.785, 10.584, 20.305], [3.561, 4.607, 14.153], [9.044, 4.339, 15.579], [6.548, 4.942, 16.409], [6.207, 6.993, 18.485], [3.642, 2.868, 16.835], [10.271, 1.277, 15.95], [7.762, 7.638, 11.887], [3.945, 7.92, 17.462], [2.155, 0.841, 16.086], [5.72, 6.146, 14.704], [7.585, 4.338, 20.58], [9.713, 2.744, 14.583], [5.874, 1.081, 13.649], [2.557, 3.007, 13.185], [3.434, 1.559, 14.168], [2.032, 9.443, 18.249], [3.934, 9.541, 12.666], [4.021, 5.645, 16.845], [5.686, 4.104, 18.965], [3.3, 9.11, 15.222], [7.819, 8.214, 18.086], [10.046, 5.483, 16.863]]}, "run_times": ["melt and quench of 2 cells with the learned potential PET-MAD, 64 runs (166 atoms): 2,729 to 7,114 s each on 4 vCPUs (AMD EPYC, Intel Xeon).", "r²SCAN relaxation, 127 runs (166 atoms): 375 to 3,554 s each on 16 vCPUs (AMD EPYC, Intel Xeon).", "HSE06 single point, 3 runs (166 atoms): 745 to 1,917 s each on 16 vCPUs (AMD EPYC, Intel Xeon)."]}